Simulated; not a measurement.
{"formula": "CuZnCr4Se8", "space_group": "F-43m", "property": "lattice thermal conductivity", "of": {"temperature_K": 300}, "method": {"name": "the phonons' Boltzmann equation with three-phonon, four-phonon and isotope scattering but none by electrons or spins, and wave-like tunnelling between branches, on forces from r²SCAN", "program": "The DFT code, phono3py 4.13 and FourPhonon 1.3, with our own scripts for the force constants", "known_error": "In our test on six metals, against the lattice's part in published calculations that have the electrons' scattering, three came within 15% and three were about 2 to 4 times too high, and four carbides and nitrides that we checked for their high values were 4 to 9 times too high."}, "notes": ["The conductivity is a mean over directions, for the perfect lattice as it is at 0 K, whether or not that survives to this temperature.", "The force constants were fitted to the forces in 56 randomly displaced supercells, without the long-range forces of Born charges, which need a gap.", "The forces are those of the ferromagnetic state that was calculated, at 0 K. Heat that the spins carry is left out, and so is their scattering of phonons. That scattering would lower the lattice's part, above all where the spins are disordered.", "In r²SCAN the crystal has no gap, or one of under 0.1 eV. Heat that electrons carry, which is most of a good metal's, is left out, and so is their scattering of phonons. In our test, InAs, InSb and black phosphorus, whose calculated gaps are under 0.1 eV, came within 13% of their measured conductivities. Cu, TiC and θ-TaN came within 15% of the lattice's part in published calculations that have that scattering, but W was 4 times as high. Al was about 2 to 3.5 times as high as published even without it. TiN, HfN, TaC and NbC, which were checked for their high values, were 4 to 9 times as high as published lattice parts.", "The strongest bonds set the cubic forces' share, which says little of a loosely held atom.", "The carriers' medians are weighted by the heat that each mode carries, and that of the free path needn't be the product of the other two. These medians follow whichever modes still carry the heat, so more scattering can raise them.", "Branches are counted from the lowest at each wavevector.", "The phonons' mesh has 729 wavevectors, and a listed mode's share of the heat is that of all its equivalent wavevectors together. The modes nearest Γ also stand for the longer waves that the mesh misses, so their shares, and those of the lowest frequencies, depend on the mesh.", "Tunnelling between branches is in the conductivity, and is left out of the shares of the heat and of the medians.", "The crystal is taken as perfectly ordered, and any mixing of its elements on one kind of site, as in a solid solution, would usually lower the conductivity, and greatly if their masses differ widely.", "An element's sites are numbered in the order in which the structure lists them.", "The heat capacity and the diffusivity too are the vibrations' alone.", "The supercells' electrons are smeared by 0.2 eV, which weakens any anomaly that comes from the Fermi surface.", "Wavevectors q are in the reciprocal axes of the conventional cell.", "The remaining notes are on the crystal's structure and ground state.", "Without a U, r²SCAN can turn an insulating sulfide or selenide with moments into a metal, as r²SCAN did GaV₄S₈ in our tests, though most such metals had no gap in HSE06 either.", "r²SCAN can give a metal moments that are too large, or that the real one lacks, and can choose the wrong order."], "caution": "Some of these results are doubtful; see the notes after them.", "structure": {"cell": {"a": 10.459}, "sites": [["Cu", "4a", 0, 0, 0], ["Zn", "4c", 0.25, 0.25, 0.25], ["Cr", "16e", 0.6265, 0.6265, 0.6265], ["Se", "16e", 0.3843, 0.3843, 0.3843], ["Se", "16e", 0.8677, 0.8677, 0.8677]], "relaxed_in": "r²SCAN", "starting_structure": "a calculated one from the Materials Project"}, "values": {"conductivity_W_per_m_K": 11, "isotopically_pure_conductivity_W_per_m_K": 11, "conductivity_in_100_nm_grains_W_per_m_K": 5.2, "frequency_below_which_heat_is_carried_in_100_nm_grains_cm-1": {"50%": 62, "90%": 132}, "percent_of_heat_by_the_lowest_three_branches_in_100_nm_grains": 68, "lattice_thermal_diffusivity_mm2_per_s": 5.5, "isochoric_heat_capacity_MJ_per_m3_K": 1.9, "heat_carriers": {"median_free_path_nm": 85, "median_speed_km_per_s": 2.3, "median_lifetime_ps": 34, "percent_of_heat_capacity_that_carries_half_the_heat": 1.2}, "frequency_below_which_heat_is_carried_cm-1": {"50%": 47, "90%": 106}, "percent_of_heat_by_frequency_cm-1": {"0 to 20": 15, "20 to 40": 28, "40 to 60": 25, "60 to 80": 15, "80 to 100": 6, "100 to 120": 4, "120 to 140": 3, "over 140": 4}, "percent_of_heat_by_branch": {"1": 27, "2": 32, "3": 23, "4": 3, "5": 2, "6": 1, "7 to 42": 12}, "modes_that_carry_the_most_heat": [{"branch": 3, "at": "q = (1/9, 1/9, 1/9)", "equivalent_wavevectors": 8, "frequency_cm-1": 29, "speed_km_per_s": 4.6, "lifetime_ps": 110, "percent_of_heat": 6.7}, {"branch": 2, "at": "q = (1/9, 1/9, 1/9)", "equivalent_wavevectors": 8, "frequency_cm-1": 14, "speed_km_per_s": 2.3, "lifetime_ps": 300, "percent_of_heat": 4.3}, {"branch": 1, "at": "q = (1/9, 1/9, 1/9)", "equivalent_wavevectors": 8, "frequency_cm-1": 14, "speed_km_per_s": 2.3, "lifetime_ps": 300, "percent_of_heat": 4.3}, {"branch": 1, "at": "q = (1/3, 1/9, 1/9)", "equivalent_wavevectors": 24, "frequency_cm-1": 28, "speed_km_per_s": 2.2, "lifetime_ps": 120, "percent_of_heat": 3.5}, {"branch": 1, "at": "q = (2/9, 0, 0)", "equivalent_wavevectors": 6, "frequency_cm-1": 17, "speed_km_per_s": 2.4, "lifetime_ps": 280, "percent_of_heat": 3.2}, {"branch": 2, "at": "q = (2/9, 0, 0)", "equivalent_wavevectors": 6, "frequency_cm-1": 17, "speed_km_per_s": 2.4, "lifetime_ps": 280, "percent_of_heat": 3.2}, {"branch": 3, "at": "q = (1/3, 1/9, 1/9)", "equivalent_wavevectors": 24, "frequency_cm-1": 53, "speed_km_per_s": 4.3, "lifetime_ps": 27, "percent_of_heat": 2.9}, {"branch": 2, "at": "q = (1/3, 1/9, 1/9)", "equivalent_wavevectors": 24, "frequency_cm-1": 28, "speed_km_per_s": 2.4, "lifetime_ps": 78, "percent_of_heat": 2.7}], "heat_capacity_weighted_anharmonic_linewidth_percent_of_frequency": 0.67, "cubic_forces_at_classical_thermal_displacements_percent_of_harmonic": 18, "four_phonon_percent_of_heat_carrying_phonons_scattering": 6, "tunnelling_percent_of_conductivity": 2}, "ground_state": {"method": "r²SCAN", "program": "dft", "energy_above_hull_meV_per_atom": 5, "magnetic_order": "ferromagnetic"}, "notes_on_the_results": {"notes": ["Its phonons live so long that scattering by electrons, which is left out, may well dominate. So the conductivity may be several times too high, and fall too fast with temperature.", "The conductivity would be 6% higher without four-phonon scattering, and 1% lower in the relaxation-time approximation.", "Our own correction for the longest sound waves, which phono3py's mesh samples poorly, gives 12% of the conductivity.", "The grains' walls are taken to scatter every phonon. The conductivity in grains includes 0.20 W/(m K) of tunnelling, which was calculated again with the walls' scattering added to the modes' widths.", "By the fitted force constants, the lowest optical mode at Γ is 96 cm⁻¹, with 49% of its kinetic energy on Se (25% on Se1 and 24% on Se2), 19% on Zn, 17% on Cu and 16% on Cr; and the lowest mode of the waves that double the cell, at L, is 53 cm⁻¹, moving the atoms mostly across the wavevector, with 69% of its kinetic energy on Se (35% on Se1 and 34% on Se2) and 23% on Cr. A mode can be low because its atoms are heavy, so these shares needn't show which atom is held most loosely.", "A separate calculation of its harmonic spectrum, by frozen waves, found no imaginary mode at its own wavevectors.", "The remaining notes are on the crystal's structure and ground state.", "The ground state's Fermi level lies about 0.3 eV below a gap of about 0.6 eV, with 1 hole between them for every 14 atoms."]}, "run_times": {"this_property": ["Drawing of randomly displaced supercells: 1 s on 4 vCPUs (Intel Xeon).", "r²SCAN single point, 60 runs (spin-polarised): from 61 s (56 atoms, 18 k-points) to 3.8 min (70 atoms, 45 k-points) on 16 vCPUs, summing to 1.8 h.", "phono3py and FourPhonon, phonon Boltzmann transport with three-phonon scattering and randomly sampled four-phonon processes, after a fit of force constants to given forces (14 atoms, 729 three-phonon q-points): 75 s on 16 vCPUs (AMD EPYC).", "Together these used 30 vCPU-hours."]}}